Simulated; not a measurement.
{"property": "binding of a point defect to a dislocation", "host": "AlP", "host_structure": "zinc-blende", "dislocation": "30° Shockley partial", "burgers_vector": "1/6⟨112⟩, 2.24 Å long", "line": "⟨110⟩", "glide_plane": "{111}", "core": "P core", "form": "glide set, with its core atoms paired along the line", "defect": "Bi in place of P", "series": ["Substitutes for P, and its vacancy, at the 30° Shockley partial (P core) in AlP, by defect", "Bi in place of P at the dislocations of AlP, by dislocation"], "definition": "The defect's energy in the perfect crystal less that at its best place found at the core, each over the same cell without it, so that a positive value means attraction. The defect is defined by the atoms added and removed, and may take any shape. The main value has the Fermi level at the middle of each method's own gap, and on each side the charge that HSE06 makes stable there, among those found. The cores' own bands keep their filling.", "cell": "A periodic cell of 576 atoms, 15.5 Å long along the line, has two straight dislocations of opposite sign, joined by a ribbon of intrinsic stacking fault. Each lies 19 Å from the nearest other, and the cell was strained to cancel its mean stress, except along the line. The two cores are chemically unlike, and can carry opposite charges, which shifts each one's electrostatic potential. One dislocation takes the defect.", "method": "Plane-wave PAW DFT in our DFT code, at 0 K, with no vibrations or spin–orbit coupling. Every run has a cutoff of 330 eV (the middle of its fade, and below the program's default for many elements) and Gaussian smearing of 0.01 eV. r²SCAN relaxed the structures, at its own lattice. The values in HSE06 and a dielectric-dependent r²SCAN hybrid (13.6% exact exchange, which is 1/ε∞ in r²SCAN) are single points on those. Each supercell's energy follows our DFT code's search for lower electronic states, magnetic ones included. The reference is a perfect supercell of 576 atoms with the same length along the line. Forces are under 0.02 eV/Å, at the k-point (¼, ¼, ¼). Charged cells have Kumagai and Oba's correction, with r²SCAN's static permittivity (a mean of 9.5), and the two cells are aligned by the potential at the atoms farthest from the cores. A charge counts only where our own test finds its carriers bound to the defect, and not spread through the cell or along a core. A carrier that only a hybrid's own relaxation would trap is missed.", "search": "At the core the learned potential PET-MAD made 62 relaxations, from unlike sites and from random leaps. At each charge of the main search another learned potential relaxed 42 starts. DFT relaxed 16 structures: the lowest of those and some sites picked for their strain or bonding, and at other charges its own lowest and some with a bond opened. The perfect crystal was searched likewise, with 5 in DFT.", "known_errors": "This kind of calculation missed its small check against measurements. In Si, r²SCAN binds neutral O 44% and neutral B 90% more strongly than measured, and neutral Au 53% more weakly, though measurements average over sites. A weaker check of sites, mostly against images of nitride alloys, passed with 9 of 10: in eight cases in GaN, AlN and diamond (four from one experiment) r²SCAN puts the solute on the observed side of the core, as its size alone would, and in GaN it picks the dislocation that gathers more Al, but not the one that gathers more Mg. Binding energies in other hosts, and the charge levels, are unchecked. In 15 repeats, a cell with 1.8 times the atoms changed r²SCAN's binding by 0.025 eV (3%) on average, and by up to 0.08 eV (20%) for a charged dopant in GaAs. In 5, a longer line changed it by 0.016 eV (1%) on average. In 29 random cases, two searches from different seeds, one twice as wide and neither with exchanges of atoms, gave main values within 0.05 eV in 25. For a vacancy and an interstitial in SiC they differed by 0.6 and 0.7 eV (19 and 66%). In 6 cases the energy at some charge differed by over 0.1 eV, so the other charges and the levels are less sure. On 67 bindings in 14 semiconductors, r²SCAN in VASP differed by 0.024 eV (2%) on average, and at most by 0.18 eV (43%), for Cu in InP. That leaves out five in which VASP ended in another spin state, and those in which it gave no value. In 58 tests of r²SCAN, PBEsol and RPBE on small cells, these settings gave forces within 0.5% of those at 600 eV with the default cores.", "doubts": ["Some of these results are doubtful; see the notes after them."], "charge": {"at_the_core": 0, "in_the_perfect_crystal": 0}, "binding_energy_eV": {"r²SCAN": 0.64, "HSE06": 0.59, "dielectric-dependent r²SCAN hybrid": 0.61}, "by_charge": {"+2": {"r²SCAN at the core": "changes the other dislocation's bonds, probably by passing carriers to it", "r²SCAN in the perfect crystal": "leaves holes in a band"}, "+1": {"r²SCAN at the core": "not calculated", "r²SCAN in the perfect crystal": "4 Al at 2.64–2.74 Å, 1.0 μB"}, "0": {"r²SCAN at the core": "3 Al + 1 P at 2.61–2.69 Å, 0.0 μB", "r²SCAN in the perfect crystal": "4 Al at 2.62 Å, 0.0 μB", "binding_eV": {"r²SCAN": 0.64, "HSE06": 0.59}}, "−1": {"r²SCAN at the core": "3 Al + 1 P at 2.61–2.70 Å, 1.0 μB", "r²SCAN in the perfect crystal": "not calculated"}, "−2": {"r²SCAN at the core": "3 Al + 1 P at 2.61–2.78 Å, 0.0 μB", "r²SCAN in the perfect crystal": "leaves electrons in a band"}}, "charge_levels": {"about": "Transitions between the charges that count, in eV above the perfect crystal's valence edge, so with no shallow, hydrogen-like ones. HSE06 has only the charges that r²SCAN makes stable, or nearly so, in or near its gap, at the core or in the crystal. The core's are given only within the window in which the clean core stays neutral, as judged by the clean array's bands and by opening a bond to trap two carriers.", "r²SCAN": {"crystal's_gap": 1.92, "in_the_perfect_crystal": {"+1/0": 0.01}, "window": [1.04, 1.38], "at_the_core": {"0/−2": 1.32}, "binding_eV_with_the_Fermi_level_at_the_window's_ends": [0.64]}, "HSE06": {"crystal's_gap": 2.28, "in_the_perfect_crystal": {"+1/0": 0.13}, "window": [1.08, 1.72], "at_the_core": {"0/−2": 1.67}, "binding_eV_with_the_Fermi_level_at_the_window's_ends": [0.59]}}, "by_place": {"about": "r²SCAN's binding at each unlike place that it relaxed, with the charge 0 there and in the perfect crystal. It leaves out 1 where the defect didn't hold that charge or the other dislocation changed, which may be lower.", "columns": ["x from the core's middle (Å)", "y", "the clean site's volume (% over the crystal's)", "nearest atoms", "binding (eV)"], "rows": [[-0.2, -0.7, 1.4, "3 Al + 1 P at 2.61–2.69 Å", 0.64], [-0.3, -0.7, 0.6, "3 Al + 1 P at 2.61–2.69 Å", 0.64], [-1.9, 2.6, 6.1, "4 Al at 2.65–2.67 Å", 0.43], [9.4, 8.9, 0.0, "4 Al at 2.62 Å", 0.01, "between the dislocations"], [1.0, -3.9, -5.3, "4 Al at 2.57–2.61 Å", -0.43]]}, "structures_in_r²SCAN": {"about": "Of the main states. Atoms are given in Å from the guest, with z along the line, and at the core y normal to {111}. The crystal's nearest neighbours are 2.37 Å apart. A Löwdin charge depends on its basis, and suits only a comparison of the two places.", "clean_core": {"period_ang": 7.75, "in_7.75_ang_of_line": {"rings_of_3_4_5_or_7_atoms": {"5": 3}, "atoms_without_their_four_usual_neighbours": {"P bonded to 3 Al and 1 P": 2}}, "shortest_and_longest_bonds_ang": {"Al–P": [2.32, 2.46], "P–P": [2.28, 2.28]}, "least_and_greatest_bond_angle_deg": [90, 125]}, "at_the_core": {"ang_from_the_core's_middle": 0.7, "side": "the extra half-plane's (compressed)", "clean_site's_Voronoi_volume_percent_over_the_crystal's": 1.4, "clean_site's_neighbours": {"Al": 3, "P": 1}, "electron's_potential_energy_at_the_clean_site_over_the_far_atoms'_eV": -0.97, "nearest_atoms": "3 Al + 1 P at 2.61–2.69 Å", "ang_off_its_site": 0.19, "host_atoms_that_moved_over_0.3_bonds": 0, "Lowdin_charge_e": 0.17, "moment_added_to_the_cell_muB": 0.0, "atoms": ["Bi 0.00 0.00 0.00", "Al 2.37 1.08 0.19", "Al -0.06 -2.60 0.56", "P -0.05 -0.03 -2.68", "Al -2.29 1.06 0.94", "P -3.37 0.15 -0.99", "P 1.12 -3.24 -1.37", "Al -2.15 0.96 -2.85", "P 3.29 0.12 -1.72", "P 1.80 3.35 -0.19", "P 3.08 0.15 2.28", "Al -0.08 -2.35 -3.17", "P -2.33 -3.13 0.79", "P -1.78 3.34 1.38", "P 1.02 -3.03 2.59", "Al 1.97 0.93 -3.54", "Al -3.39 -2.24 -1.10", "Al 3.27 -2.27 -1.52"]}, "in_the_perfect_crystal": {"nearest_atoms": "4 Al at 2.62 Å", "ang_off_its_site": 0.0, "host_atoms_that_moved_over_0.3_bonds": 0, "Lowdin_charge_e": -0.09, "moment_added_to_the_cell_muB": 0.0, "relaxation_volume_from_the_cell's_pressure_ang3": 17.7, "atoms": ["Bi 0.00 0.00 0.00", "Al -1.24 0.88 2.13", "Al -1.24 0.88 -2.13", "Al 2.47 0.88 0.00", "Al 0.00 -2.62 0.00", "P 0.00 0.00 -3.93", "P 0.00 0.00 3.93", "P 2.28 3.23 0.00", "P 3.42 0.00 -1.97", "P 1.14 -3.22 -1.97", "P 3.42 0.00 1.97", "P 1.14 -3.22 1.97", "P -2.28 -3.22 0.00", "P -3.42 0.00 -1.97", "P -3.42 0.00 1.97", "P -1.14 3.23 -1.97", "P -1.14 3.23 1.97"]}}, "notes_on_the_results": {"doubts": ["In r²SCAN the clean cell would itself take up charge at that Fermi level, so the neutral line isn't the true reference there."]}, "run_times": ["r²SCAN relaxation of the host alone in the dipole's cell, with a search for lower electronic states, in our DFT code (576 atoms): 26 s on one H100.", "a search of a defect's sites and shapes, with the learned potential PET-MAD, 2 runs (576 atoms): 234 to 261 s each on 16 vCPUs (AMD EPYC 9755).", "r²SCAN relaxation of the defect in the dipole's cell, with a search for lower electronic states, in our DFT code, 16 runs (576 atoms): 26 to 126 s each on one H100.", "relaxations with a learned potential, and not DFT, 8 runs (576 atoms): 2 to 8 s each on one shared H100.", "r²SCAN relaxation of the host after the guest has left, in the dipole's cell, with a search for lower electronic states, in our DFT code, 2 runs (576 atoms): 41 to 42 s each on one H100.", "HSE06 single point of the defect in the dipole's cell, with a search for lower electronic states, in our DFT code, 3 runs (576 atoms): 47 s each on one H100.", "HSE06 single point of the host alone in the dipole's cell, with a search for lower electronic states, in our DFT code (576 atoms): 45 s on one H100.", "r²SCAN relaxation of carriers that the clean core traps, in the dipole's cell, with a search for lower electronic states, in our DFT code, 2 runs (576 atoms): 28 to 35 s each on one H100.", "HSE06 single point of carriers that the clean core traps, in the dipole's cell, with a search for lower electronic states, in our DFT code (576 atoms): 48 s on one H100.", "dielectric-dependent r²SCAN hybrid single point of the defect in the dipole's cell, with a search for lower electronic states, in our DFT code (576 atoms): 68 s on one H100.", "dielectric-dependent r²SCAN hybrid single point of the host alone in the dipole's cell, with a search for lower electronic states, in our DFT code (576 atoms): 65 s on one H100.", "r²SCAN relaxation of the host alone in the perfect supercell, with a search for lower electronic states, in our DFT code (576 atoms): 24 s on one H100.", "r²SCAN relaxation of the defect in the perfect supercell, with a search for lower electronic states, in our DFT code, 5 runs (576 atoms): 25 to 123 s each on one H100.", "HSE06 single point of the defect in the perfect supercell, with a search for lower electronic states, in our DFT code, 2 runs (576 atoms): 47 to 53 s each on one H100.", "HSE06 single point of the host alone in the perfect supercell, with a search for lower electronic states, in our DFT code (576 atoms): 44 s on one H100.", "dielectric-dependent r²SCAN hybrid single point of the defect in the perfect supercell, with a search for lower electronic states, in our DFT code (576 atoms): 68 s on one H100.", "dielectric-dependent r²SCAN hybrid single point of the host alone in the perfect supercell, with a search for lower electronic states, in our DFT code (576 atoms): 68 s on one H100."]}